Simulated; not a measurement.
{"film": "amorphous In–Ga–Zn oxide (In:Ga:Zn = 2:3:1)", "defect": "two H in an oxygen vacancy", "method": "Plane-wave PAW DFT in VASP 6.6.1, with the potentials In_d, Ga_d_GW, Zn, O and H, at 450 eV, in a periodic amorphous cell of about 72 metal atoms, made self-consistent at the one k-point (¼, ¼, ¼). Each run begins with a rough one in PBEsol, which in a charged cell gives a BRMIX warning, as it starts from neutral atoms. Every run is a single point at a structure that r²SCAN relaxed in our DFT code, in a cell that a learned potential had quenched. A defect's structure is a minimum from a search about one site. It needn't be the lowest there, nor its charge the stable one. The cell has one defect for about 100 O, and a uniform background cancels any charge. Its O are matched to the perfect film's by the least movement, which also names any vacant site, and a distance from the defect is from the nearest of that site and its H. r²SCAN and LAK are meta-GGAs, and HSE06 is a screened hybrid. A quadrupole coupling, as NMR sees it, is C_Q = eQV_zz/h, where V_zz is the largest principal value in size of the electric field gradient at the nucleus, with the atoms at rest and no spin. η is that tensor's asymmetry, from 0 to 1, and near 1 the sign of C_Q means little. Q is 2.85783 for ²H, −25.58 for ¹⁷O, 772 for ¹¹⁵In, 107 for ⁷¹Ga and 122 for ⁶⁷Zn, in mb (Pyykkö, Mol. Phys. 116, 1328, 2018), the last good to 8%. The cores are frozen, so their polarisation is left out. The atoms described are any H, any hydroxyl's O, the nearest metal to any H on metal and, where electrons are trapped, the nearby metal or pair of metals whose spheres gain most s electrons in r²SCAN. Beside an H, those must also match the metals that hold the electrons in our DFT code. If that leaves no O or no metal, the most changed one is added, which is that within 4 Å whose 1s level the defect moves most, up or down. In, Ga and Zn count as bonded to O within 2.65, 2.35 and 2.5 Å, and to H within 2.45, 2.2 and 2.25, and H to O within 1.3.", "film's_making": "The film is modelled by 8 cubic, periodic and stoichiometric cells of 174 atoms, with no surface and no hydrogen of their own. A learned potential cooled each from a melt, at 10 K/ps from 1,900 to 700 K, at no pressure. r²SCAN relaxed the cells to zero pressure, though a cube keeps a shear stress of about 1 GPa, and aged them: it put a vacancy (neutral, and +2) or a proton at each O, or a hydride beside each metal atom, relaxed, undid that and relaxed again, and kept any form that was over 0.04 eV lower with no O–O or metal–metal bond. A wider search can still find lower ones. A sputtered or ALD film isn't made so, and its structure may differ.", "known_errors": "Against PySCF's r²SCAN with all electrons in 11 small molecules, the gradients at In, Ga and Zn were on average 10 to 12% too small with the usual potentials, and 2 to 4% with semicore ones, which free the next s and p shells. With either they were about 4% too small at O, and 3% too large at H. In four cells of amorphous InGaZnO₄, semicore potentials raised In's by 10%, Ga's by 9% and Zn's by 4%. No value here is corrected for that. In five defects' cells with the usual potentials, a cutoff of 600 eV or four k-points moved an element's in r²SCAN by under 1% on average. No larger cell was tried, and no second code has repeated a film.", "lab_check": "Against seven measured couplings of Zn, Ga and O in crystalline oxides and hydroxides, r²SCAN's median miss was 20%, which misses our bar of 15%, LAK's 20% and HSE06's 18%. r²SCAN's were 20 to 26% too small at three Ga, 43% at the one Zn, and up to 17% too large at three O. With semicore potentials, which we tried afterwards, its median miss was 18%. We found none at In or H, or in a film.", "series": "Quadrupole couplings: pairs of H in oxygen vacancies in amorphous In–Ga–Zn oxide (In:Ga:Zn = 2:3:1)", "cell": {"name": "cell 7, site 124", "atoms_with_no_defect": "In24 Ga36 Zn12 O102", "side_Å": 12.98, "film's_density_g/cm³": 5.81}, "charge": "0", "hydrogen_is": "two H on metals", "metals_about_the_vacant_site_in_the_perfect_film": "InGa2", "atoms_within_4_Å_of_the_defect_or_described_below,_by_their_numbers_in_this_cell,_xyz_in_Å": "the vacant site: 0.26 1.11 0.02; H 173: 0.00 0.00 0.00; H 174: 0.89 1.97 0.35; Ga 27: -0.16 3.08 0.11; In 19: 0.72 0.19 1.61; Ga 31: 0.37 -0.74 -1.66; O 86: -1.06 -1.79 -1.28; O 126: 2.05 -1.07 -0.85; O 131: 0.29 0.94 -2.45; O 136: 2.89 2.24 1.93; O 172: -0.40 -1.51 2.16; O 145: 0.39 3.77 -1.56; O 144: 0.25 4.42 1.32; O 168: -2.81 -0.29 0.30; O 83: -1.98 2.90 0.19; O 148: -0.33 1.46 2.92; Ga 47: 1.35 2.55 -2.62; O 161: 2.92 1.80 -1.96; In 5: 2.18 4.18 2.10; In 9: -0.92 -2.91 0.61; Ga 53: -2.80 -1.06 -1.32; O 133: 3.18 4.44 0.22; Ga 24: 3.35 0.06 -1.54; O 111: 2.41 -0.39 2.68; O 147: 1.17 -3.44 0.46; Zn 63: -3.37 1.53 0.34; In 7: 4.53 2.45 0.58; O 99: 0.72 -1.40 -3.45; Ga 34: 2.42 -2.92 -0.78; In 8: 2.06 5.33 -1.29; O 171: 4.56 0.52 -0.29", "about_this_form": ["The film doesn't go back once this defect is undone, so its changes include a lasting rearrangement."], "nuclei": [{"nucleus": "²H of atom 173", "is": "an H on metal", "neighbours_(and_how_many_O_each_metal_has)": "In at 1.77 Å (3 O), Ga at 1.85 Å (4 O); nearest O at 2.44 and 2.46 Å; H at 2.19 Å", "C_Q_MHz": {"r²SCAN": 0.072, "LAK": 0.075, "HSE06": 0.075}, "η": {"r²SCAN": 0.13, "LAK": 0.12, "HSE06": 0.14}}, {"nucleus": "²H of atom 174", "is": "an H on metal", "neighbours_(and_how_many_O_each_metal_has)": "Ga at 1.55 Å (3 O), In at 2.19 Å (3 O); nearest O at 2.56 and 2.67 Å; H at 2.19 Å", "C_Q_MHz": {"r²SCAN": 0.083, "LAK": 0.087, "HSE06": 0.084}, "η": {"r²SCAN": 0.15, "LAK": 0.15, "HSE06": 0.16}}, {"nucleus": "¹⁷O of atom 171", "is": "the most changed O within 4 Å", "neighbours_(and_how_many_O_each_metal_has)": "Ga at 1.80 Å (4 O), In at 2.08 Å (5 O), In at 2.12 Å (6 O)", "from_the_defect_Å": 4.0, "in_the_perfect_film": "Ga at 1.92 Å (4 O), Ga at 2.15 Å (5 O), In at 2.17 Å (5 O), In at 2.26 Å (6 O)", "moved_from_there_Å": 0.35, "in_the_perfect_film_in_r²SCAN": {"C_Q_MHz": -1.16, "η": 0.54}, "C_Q_MHz": {"r²SCAN": 4.57, "LAK": 4.16, "HSE06": 4.86}, "η": {"r²SCAN": 0.24, "LAK": 0.28, "HSE06": 0.21}}, {"nucleus": "¹¹⁵In of atom 19", "is": "the nearest metal to an H on metal", "neighbours": "O at 2.08, 2.10 and 2.11 Å; H at 1.77 and 2.19 Å; nearest metal Ga at 3.19 Å", "from_the_defect_Å": 1.77, "in_the_perfect_film": "O at 2.07, 2.07, 2.09, 2.11 and 2.33 Å; nearest metal Ga at 3.26 Å", "moved_from_there_Å": 0.47, "in_the_perfect_film_in_r²SCAN": {"C_Q_MHz": 206, "η": 0.97}, "C_Q_MHz": {"r²SCAN": -259, "LAK": -256, "HSE06": -271}, "η": {"r²SCAN": 0.32, "LAK": 0.32, "HSE06": 0.33}}, {"nucleus": "⁷¹Ga of atom 27", "is": "the nearest metal to an H on metal", "neighbours": "O at 1.84, 1.85 and 1.89 Å; H at 1.55 Å; nearest metal Ga at 3.00 Å", "from_the_defect_Å": 1.55, "in_the_perfect_film": "O at 1.83, 1.84, 1.84 and 1.86 Å; nearest metal Ga at 3.02 Å", "moved_from_there_Å": 0.29, "in_the_perfect_film_in_r²SCAN": {"C_Q_MHz": 11.8, "η": 0.24}, "C_Q_MHz": {"r²SCAN": -19.2, "LAK": -19.0, "HSE06": -19.6}, "η": {"r²SCAN": 0.26, "LAK": 0.27, "HSE06": 0.26}}], "other_atoms_within_4_Å": {"columns": "the atom (and its neighbours), its distance from the defect in Å, C_Q in MHz in the perfect film in r²SCAN, the same here in r²SCAN, LAK and HSE06, and η here in r²SCAN", "rows": ["Ga 31 (4 O and 1 H, was 5 O) 1.85 -22.0 -14.9 -14.9 -15.6 0.47", "O 86 (InGa2) 2.44 4.58 4.89 4.70 5.04 0.12", "O 126 (Ga3) 2.46 4.20 4.97 4.69 5.11 0.21", "O 131 (Ga3) 2.48 4.89 3.48 3.17 3.67 0.76", "O 136 (In3, was In4) 2.56 -1.65 2.66 2.42 2.88 0.35", "O 172 (In2Ga) 2.67 4.82 4.50 4.12 4.74 0.78", "O 145 (InGa2Zn) 2.68 -3.02 -2.32 -2.21 -2.41 0.63", "O 144 (In2Ga) 2.71 5.03 4.35 4.00 4.57 0.17", "O 168 (GaZn2) 2.84 4.21 3.62 3.41 3.78 0.67", "O 83 (Ga2Zn) 2.88 4.85 5.18 4.78 5.41 0.39", "O 148 (InGaZn) 2.89 5.27 5.22 4.88 5.38 0.50", "Ga 47 (5 O) 3.06 18.3 10.8 11.1 11.3 0.60", "O 161 (InGa2) 3.08 -2.87 4.38 4.06 4.59 0.65", "In 5 (5 O) 3.10 201 176 173 185 0.82", "In 9 (6 O) 3.12 157 -69 -69 -71 0.81", "Ga 53 (4 O) 3.27 20.6 20.6 20.5 21.3 0.29", "O 133 (In3Zn) 3.37 3.18 2.90 2.61 3.13 0.43", "Ga 24 (4 O) 3.61 18.9 -15.2 -15.1 -15.7 0.37", "O 111 (In2Ga) 3.62 3.97 5.76 5.33 6.04 0.48", "O 147 (InGa2) 3.66 4.13 4.77 4.42 4.98 0.59", "Zn 63 (4 O) 3.67 24.3 20.1 20.4 20.4 0.09", "In 7 (6 O) 3.67 -152 192 189 203 0.19", "O 99 (Ga3, was Ga2Zn) 3.79 -3.64 -3.78 -3.61 -3.92 0.97", "Ga 34 (4 O) 3.87 -12.2 11.0 11.1 11.5 0.76", "In 8 (6 O) 3.92 280 261 260 276 0.68"]}, "run_times": ["r²SCAN ground state, with core levels and field gradients, in VASP, 2 runs (174 to 175 atoms): 530 to 748 s each on 16 vCPUs (AMD EPYC, Intel Xeon).", "LAK ground state, with core levels and field gradients, in VASP (175 atoms): 915 s on 16 vCPUs (AMD EPYC).", "HSE06 ground state, with core levels and field gradients, in VASP (175 atoms): 2,814 s on 16 vCPUs (AMD EPYC)."]}